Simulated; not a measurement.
{"formula": "Ti2Te2S", "space_group": "P2_1/m", "property": "Bader charges", "method": {"name": "r²SCAN, with Bader's analysis of the density", "program": "our DFT code", "known_error": "In our tests on over 100 crystals, our DFT code's and VASP's mean charges of an element differed by 0.01 e in the median, and by about 0.3 e at most, in perchlorates, where our DFT code's match a calculation with all the electrons."}, "notes": ["Sites are numbered by element in the order of the structure's list, and are given only where an element's atoms differ by 0.05 e or more.", "A Bader charge is not an oxidation state: in a salt it's usually smaller, and in an alloy it also counts how the atoms share the space.", "Our own script averages the atoms' charges, and gives any maximum of the density on a bond between two like atoms of a non-metal or metalloid to those atoms.", "Electrons between the atoms, as in an electride, count as an atom's unless the density has a maximum there.", "The values leave out spin–orbit coupling.", "The remaining notes are on the crystal's structure and ground state.", "Without a U, r²SCAN can turn an insulating sulfide or selenide with moments into a metal, as r²SCAN did GaV₄S₈ in our tests, though most such metals had no gap in HSE06 either.", "r²SCAN can give a metal moments that are too large, or that the real one lacks, and can choose the wrong order."], "caution": "The crystal's structure or ground state is in some doubt; see the notes after the results.", "values": {"mean_charges_e": {"Ti": 1.5, "Te": -0.87, "S": -1.26}, "charges_of_unlike_sites_e": {"Te1": -0.77, "Te2": -0.96}, "mean_basin_volumes_Å3": {"Ti": 10.9, "Te": 35.1, "S": 25.4}}, "structure": {"cell": {"a": 6.743, "b": 3.758, "c": 9.799, "beta": 109.01}, "sites": [["Ti", "2e", 0.1403, 0.25, 0.1674], ["Ti", "2e", 0.3177, 0.25, 0.5079], ["Te", "2e", 0.7314, 0.25, 0.9875], ["Te", "2e", 0.9892, 0.25, 0.6588], ["S", "2e", 0.5055, 0.25, 0.3391]], "relaxed_in": "r²SCAN", "starting_structure": "a calculated one from the Open Quantum Materials Database"}, "ground_state": {"method": "r²SCAN", "program": "our DFT code", "energy_above_hull_meV_per_atom": 47, "magnetic_order": "ferrimagnetic", "kind_of_order_is_decided_in_this_method": false}, "notes_on_the_results": {"notes": ["The remaining notes are on the crystal's structure and ground state.", "The magnetic order is undecided, since the lowest states are too close to rank with confidence.", "Against the structure on which the magnetic orders were first compared, the lowest one's relaxation strains the crystal by up to 1.8% and shifts atoms by up to 0.09 Å."]}, "run_times": {"this_property": ["Our DFT code, r²SCAN single point with Bader charges (10 atoms, 400 k-points, spin-polarised): 53 s on 16 vCPUs (AMD EPYC)."]}}